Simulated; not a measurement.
{"series": "Guests put into the same voids of amorphous Ru₅₀Zr₅₀, in which only the guest changes", "guest": "Cu", "host": "amorphous Ru₅₀Zr₅₀", "what": "One extra Cu atom, put in turn into each cell's roomiest void and the roomiest that lies 4.5 Å or more from that, and the lowest way that was found out of the place in which it comes to rest. That can be the site of a host atom, which it has pushed away. These are single hops, often uphill or with neighbours moving too, and not a path across the film.", "method": "Plane-wave PAW DFT in our DFT code, in neutral cells at the host's own lattice, with a Gaussian smearing of 0.1 eV and no vibrational terms. r²SCAN relaxed the atoms to about 0.025 eV/Å, and ran climbing-image elastic bands to 0.06, at the one k-point (¼, ¼, ¼) and without the program's default test that a top has only one unstable direction. Its energies are single points with a search for lower electronic states, on a shifted 2×2×2 mesh, with a smooth cutoff centred on 510 eV, and are extrapolated to no smearing. PBEsol and RPBE have the same structures, scaled to the host's volume in that functional, with no relaxation or search of their own, so a very low barrier can come out negative. They start from r²SCAN's state, or for a foreign guest from V to Ni afresh, with a moment on it.", "search": "The learned potential PET-MAD-S 1.6 let the guest fall, up to six times, to any lower state that it found within 2 Å or behind a barrier under 0.3 eV. It then pulled it in up to 16 directions until it rested in a well 2 Å or more away, and relaxed up to six of those paths. r²SCAN ran up to four of the lowest. From r²SCAN's start, another learned potential then made bands to up to 32 points around the guest, and r²SCAN ran up to three of the lowest. Where r²SCAN met a lower start, both searches proposed again from there, for up to six rounds in all. r²SCAN's lowest band from the last start that moves the guest 1.8 Å or more is given, with any that ends in a well preferred.", "definitions": "The solution energy is the cell's with the guest, less the host's and that of an atom of the guest's element. Where the host relaxed to a lower state once the guest was taken out, that state is the reference (host_settled_by_eV). The barrier is the path's top over its start, and the top over the element is the sum of those two. Any settling of the glass along the path counts in its top and end. An element's reference is its crystal, relaxed in each functional: face-centred cubic Cu. A rate is (kT/h) exp(−barrier/kT), with that prefactor assumed, for a guest that is already at the start. It ignores the hop back, and so is no rate of diffusion. Neighbours lie within 0.45 Å of the sum of the two covalent radii. Charges and volumes are Bader's, and are null where the program warned of unstable basins at or beside the guest, and for Be, whose charges proved erratic. Moments are Hirshfeld's, and in a host that is otherwise no magnet a small one on the cell alone may be an artefact. atoms_near lists those within 3.6 Å of the guest, by their x, y and z from it in Å. band is at the one k-point, and gives each image's distance of the guest from its start in Å, and its energy in eV. Of the other bands, an unfinished one was usually stopped as too high, so its top is no saddle, and one to no well ends under 0.05 eV below its top. band's_warnings are the program's own codes. estimated_change_at_a_relaxed_volume_eV comes from the pressures and the bulk modulus, and isn't included in any value.", "lab_check": "This missed its check. In 16 scored cases in glasses of metals alone, the main method's mean barrier was on average 48% from the measured activation energy of diffusion (Hahn et al., 1987; Dörner and Mehrer, 1991; Sharma et al., 1994; Faupel et al., 2003; Rigoni et al., 2024), and too low in all, where our mark was 20%. So these single hops' barriers and rates shouldn't be taken for those of long-range diffusion. Changes between guests in one glass were off by a mean of 0.18 eV, or 65% of their measured size, and 8 of the 8 over 0.3 eV had the right sign. Ag's mean barrier in CuZr was 32% over a doubtful measurement that we had set aside beforehand. No solution energy was checked.", "known_errors": "Sites differ, so in nitrides and carbides a case's mean solution energy has a standard error of about 0.24 eV (34% of its typical size), and its mean barrier one of 0.23 eV (18%). In other hosts those are 0.16 eV (26%) and 0.18 eV (16%). A missed path leaves a barrier too high, and a missed site leaves a solution energy too high and usually its barrier too low. A settling of the glass that no run exposed counts as binding, and leaves a solution energy too low. The later rounds of the search lowered the first round's top by over 0.1 eV in 161 of 791 voids. In 5% of hops the motion across the top is chiefly the host's, so the barrier of the guest's own step may differ. In 15 cases, a search twice as hard from another seed moved 90 solution energies by a mean of 0.24 eV (31% of their mean size): 22 down and 14 up by over 0.1 eV, and at worst by 2.0. It moved 88 barriers by a mean of 0.29 eV (22% of their mean size): 22 down and 24 up by over 0.1 eV, and at worst by 2.5. It moved those 15 cases' mean barriers by a mean of 0.16 eV (12% of their mean size). Going from the one k-point to the mesh moved 1309 barriers of voids and vacancies by a mean of 0.05 eV (5% of their mean size), and a 3×3×3 mesh then moved 16 voids' barriers by a mean of 0.02 eV (1% of their mean size). VASP's r²SCAN, on the same structures, differed from 23 barriers by a mean of 0.005 eV (0.5% of their mean size). The test of a top's order left 13 voids' barriers unchanged, 12 of them in metallic glasses. Three more, in trial cells of nitrides, gave no comparison, as the repeat found a lower start. No larger cell was tried.", "the_host": {"cells": "3 periodic cells with no surface, chosen from four or five for a low energy and no strong Bragg peak, though so small a cell can be partly ordered or demixed. Learned potentials quenched them from the melt (NEP89, under 1 GPa, at about 7 and 30 K/ps; PET-MAD-S 1.6 at about 50 K/ps). The learned PET-MAD-S 1.6 annealed each briefly and kept whichever of 570 or more local disturbances, swaps of unlike atoms among them, lowered it, and r²SCAN relaxed it to about zero stress. Such a glass can still settle further, and a deposited film can be more porous, less pure or crystalline.", "atoms_in_a_cell": {"Ru": 50, "Zr": 50}, "in_r²SCAN_without_spin": {"density_g_cm3": 8.82, "one_cell's_rough_bulk_modulus_GPa": 170, "states_at_the_Fermi_level_per_eV_and_atom": 0.71}}, "over_the_voids": {"solution_energy_eV": {"count": 6, "mean": {"RPBE": 0.11}, "r²SCAN's_range": [0.44], "methods'_agreement_beyond_0.05_eV": {"on_each_member's_sign": {"agree": 5, "disagree": 0, "too_close_to_tell": 1}, "on_each_pair's_order": {"agree": 13, "disagree": 0, "too_close_to_tell": 2}}}, "barrier_eV": {"count": 6, "mean": {"r²SCAN": 0.64, "PBEsol": 0.66, "RPBE": 0.62}, "r²SCAN's_range": [0.37, 1.24], "r²SCAN's_standard_error": 0.13, "methods'_agreement_beyond_0.05_eV": {"on_each_member's_sign": {"agree": 6, "disagree": 0}, "on_each_pair's_order": {"agree": 13, "disagree": 0, "too_close_to_tell": 2}}}, "top_over_the_element_eV": {"count": 6, "mean": {"r²SCAN": 0.81, "PBEsol": 0.71, "RPBE": 0.74}, "r²SCAN's_range": [1.17], "r²SCAN's_standard_error": 0.1, "methods'_agreement_beyond_0.05_eV": {"on_each_member's_sign": {"agree": 6, "disagree": 0}, "on_each_pair's_order": {"agree": 13, "disagree": 0, "too_close_to_tell": 2}}}}, "voids": [{"cell": 1, "took_the_site_of_a_host_atom": "Ru", "solution_energy_eV": {"r²SCAN": -0.06, "PBEsol": -0.3, "RPBE": -0.18}, "barrier_eV": {"r²SCAN": 1.24, "PBEsol": 1.32, "RPBE": 1.19}, "top_over_the_element_eV": {"r²SCAN": 1.17, "PBEsol": 1.02, "RPBE": 1.01}, "end_over_start_eV": {"r²SCAN": 1.0, "PBEsol": 1.13, "RPBE": 1.04}, "log10_of_the_hop's_rate_per_s": {"100 °C": {"r²SCAN": -3.8, "PBEsol": -4.9, "RPBE": -3.1, "spread": 1.8}, "400 °C": {"r²SCAN": 3.9, "PBEsol": 3.3, "RPBE": 4.3, "spread": 1.0}}, "in_r²SCAN": {"start's_distance_from_the_void_Å": 1.9, "at_the_start": {"neighbours": {"Ru": {"count": 4, "shortest_Å": 2.58, "mean_Å": 2.72}, "Zr": {"count": 6, "shortest_Å": 2.77, "mean_Å": 2.9}}, "charge_e": -0.63, "volume_Å³": 16.4, "moment_μB": 0.0, "atoms_near": "Ru -0.13 -2.49 0.65; Ru -2.25 0.81 -1.30; Ru 1.67 -0.92 1.98; Zr 0.69 1.59 2.16; Ru -0.68 2.74 0.04; Zr 0.80 1.89 -1.95; Zr -2.57 0.07 1.22; Zr 2.87 0.56 -0.18; Zr -1.91 -2.03 -1.11; Zr 1.04 -2.12 -1.93; Ru 2.72 -2.27 0.01; Zr -0.50 -1.34 3.28"}, "host_atoms_displaced_over_1_Å_at_the_start": {"Ru": 1}, "rise_in_the_cell's_pressure_on_insertion_GPa": 0.96, "estimated_change_at_a_relaxed_volume_eV": {"solution_energy": -0.03, "barrier": -0.03}, "at_the_top": {"neighbours": {"Ru": {"count": 4, "shortest_Å": 2.53, "mean_Å": 2.71}, "Zr": {"count": 5, "shortest_Å": 2.6, "mean_Å": 2.89}}, "volume_Å³": 17.0, "moment_μB": 0.0, "atoms_near": "Ru 0.76 -0.65 2.32; Ru 1.28 -2.22 0.44; Zr -0.53 2.17 -1.33; Ru -1.43 -1.93 1.06; Zr -0.53 -2.08 -1.58; Zr 2.08 1.57 1.00; Zr -0.90 1.77 2.29; Ru -0.04 -0.05 -3.09; Zr 2.52 -1.06 -1.94; Ru 3.31 -0.64 0.89"}, "moving_most_across_the_top": "the guest", "at_the_end": {"neighbours": {"Ru": {"count": 6, "shortest_Å": 2.58, "mean_Å": 2.8}, "Zr": {"count": 4, "shortest_Å": 2.63, "mean_Å": 2.71}}, "charge_e": -0.52, "volume_Å³": 15.5, "moment_μB": 0.0}, "jump_Å": 2.61, "neighbours_left_behind": 6, "other_atoms_that_moved_over_1_Å": ["Zr 1.6", "Ru 1.5"], "band": [[0.0, 0.0], [0.0, 0.07], [0.0, 0.38], [0.0, 0.54], [0.1, 0.61], [0.6, 0.9], [1.0, 1.12], [1.5, 1.19], [1.8, 1.18], [2.3, 1.09], [2.6, 1.04]], "other_bands'_tops_eV": ["1.46 (unfinished)", "2.27 (unfinished)", "2.55 (unfinished)"], "moved_with_spin": false, "rise_in_the_cell's_pressure_from_start_to_top_GPa": 0.42}}, {"cell": 1, "solution_energy_eV": {"PBEsol": -0.03, "RPBE": 0.03}, "barrier_eV": {"r²SCAN": 0.68, "PBEsol": 0.86, "RPBE": 0.7}, "top_over_the_element_eV": {"r²SCAN": 0.77, "RPBE": 0.73}, "end_over_start_eV": {"r²SCAN": 0.1, "PBEsol": 0.14, "RPBE": 0.13}, "log10_of_the_hop's_rate_per_s": {"100 °C": {"r²SCAN": 3.7, "PBEsol": 1.3, "RPBE": 3.4, "spread": 2.4}, "400 °C": {"r²SCAN": 8.0, "PBEsol": 6.7, "RPBE": 7.9, "spread": 1.3}}, "in_r²SCAN": {"start's_distance_from_the_void_Å": 0.8, "at_the_start": {"neighbours": {"Ru": {"count": 4, "shortest_Å": 2.59, "mean_Å": 2.8}, "Zr": {"count": 6, "shortest_Å": 2.62, "mean_Å": 2.77}}, "charge_e": -0.76, "volume_Å³": 15.8, "moment_μB": 0.0, "atoms_near": "Ru -0.45 -2.38 -0.94; Ru -0.02 1.04 2.40; Zr 2.37 0.69 0.88; Zr -0.37 2.62 0.14; Zr -1.46 -1.39 1.72; Zr 1.04 -0.61 -2.36; Zr -2.29 -0.42 -1.43; Ru -0.76 1.70 -2.29; Ru 1.91 1.80 -1.50; Zr 1.88 -2.61 0.75"}, "host_atoms_displaced_over_1_Å_at_the_start": {}, "rise_in_the_cell's_pressure_on_insertion_GPa": 1.05, "estimated_change_at_a_relaxed_volume_eV": {"solution_energy": -0.04, "barrier": -0.02}, "at_the_top": {"neighbours": {"Ru": {"count": 3, "shortest_Å": 2.41, "mean_Å": 2.66}, "Zr": {"count": 6, "shortest_Å": 2.57, "mean_Å": 2.89}}, "charge_e": -0.73, "volume_Å³": 16.7, "moment_μB": 0.0, "atoms_near": "Ru -1.47 -1.07 -1.57; Zr 1.45 2.12 0.05; Zr 2.17 -1.24 0.74; Zr -2.32 -0.22 1.29; Ru 1.36 -1.48 -1.90; Ru -0.84 2.24 1.49; Zr 0.58 0.42 2.85; Zr 0.11 0.91 -2.91; Ru 0.46 -2.47 2.23; Zr -2.88 1.11 -1.63"}, "moving_most_across_the_top": "the guest", "at_the_end": {"neighbours": {"Ru": {"count": 5, "shortest_Å": 2.44, "mean_Å": 2.74}, "Zr": {"count": 6, "shortest_Å": 2.62, "mean_Å": 2.87}}, "charge_e": -0.59, "volume_Å³": 14.8, "moment_μB": 0.0}, "jump_Å": 4.09, "neighbours_left_behind": 7, "other_atoms_that_moved_over_1_Å": [], "band": [[0.0, 0.0], [0.1, 0.06], [0.4, 0.12], [1.0], [1.7, 0.76], [2.4, 0.64], [2.9, 0.42], [3.1, 0.42], [3.5, 0.56], [3.9, 0.39], [4.1, 0.28]], "other_bands'_tops_eV": ["0.76", "0.81", "1.61 (unfinished)", "1.65 (unfinished)"], "proposed_paths_that_gave_no_band": 1, "moved_with_spin": false, "rise_in_the_cell's_pressure_from_start_to_top_GPa": 0.28}}, {"cell": 2, "solution_energy_eV": {"PBEsol": 0.3, "RPBE": 0.25}, "barrier_eV": {"PBEsol": 0.36}, "top_over_the_element_eV": {"PBEsol": 0.66, "RPBE": 0.64}, "end_over_start_eV": {"PBEsol": -0.96, "RPBE": -0.84}, "log10_of_the_hop's_rate_per_s": {"100 °C": {"r²SCAN": 7.6, "PBEsol": 8.0, "RPBE": 7.6, "spread": 0.4}, "400 °C": {"r²SCAN": 10.2, "PBEsol": 10.4, "RPBE": 10.2, "spread": 0.2}}, "in_r²SCAN": {"start's_distance_from_the_void_Å": 0.9, "at_the_start": {"neighbours": {"Ru": {"count": 4, "shortest_Å": 2.41, "mean_Å": 2.79}, "Zr": {"count": 6, "shortest_Å": 2.62, "mean_Å": 2.81}}, "charge_e": -0.86, "volume_Å³": 16.4, "moment_μB": 0.0, "atoms_near": "Ru -1.42 1.88 -0.52; Zr 0.35 -2.56 -0.43; Zr 2.45 -0.34 1.00; Zr -2.15 0.28 1.58; Ru 0.16 -1.36 2.33; Zr 1.54 0.28 -2.33; Ru -2.48 -1.30 -0.82; Zr 1.12 2.77 -0.46; Zr 0.20 1.94 2.36; Ru -1.19 -0.57 -2.85"}, "host_atoms_displaced_over_1_Å_at_the_start": {}, "rise_in_the_cell's_pressure_on_insertion_GPa": 1.32, "estimated_change_at_a_relaxed_volume_eV": {"solution_energy": -0.06, "barrier": 0.0}, "at_the_top": {"neighbours": {"Ru": {"count": 3, "shortest_Å": 2.43, "mean_Å": 2.72}, "Zr": {"count": 6, "shortest_Å": 2.48, "mean_Å": 2.66}}, "charge_e": -1.04, "volume_Å³": 16.1, "moment_μB": 0.0, "atoms_near": "Ru -1.91 0.63 -1.37; Zr 2.15 -1.05 0.63; Zr -0.22 1.51 2.06; Zr 0.08 2.49 -0.93; Zr -0.31 -2.51 -0.86; Zr -2.45 -0.46 1.09; Ru -0.19 -1.92 1.99; Zr 1.05 -0.09 -2.66; Ru 2.27 1.77 0.64"}, "moving_most_across_the_top": "Zr, 2.7 Å from the guest", "at_the_end": {"neighbours": {"Ru": {"count": 4, "shortest_Å": 2.42, "mean_Å": 2.72}, "Zr": {"count": 6, "shortest_Å": 2.66, "mean_Å": 2.81}}, "charge_e": -0.73, "volume_Å³": 15.5, "moment_μB": 0.0}, "jump_Å": 2.62, "neighbours_left_behind": 5, "other_atoms_that_moved_over_1_Å": ["Zr 2.1", "Ru 1.9"], "band": [[0.0, 0.0], [0.6, 0.41], [0.8], [0.8, 0.45], [0.9, 0.44], [1.0, 0.45], [1.6, 0.45], [2.3, 0.07], [2.7, -0.17], [2.7, -0.51], [2.6, -0.74]], "other_bands'_tops_eV": ["0.58", "0.77", "1.01", "0.77 (unfinished)", "1.02 (unfinished)"], "moved_with_spin": false, "rise_in_the_cell's_pressure_from_start_to_top_GPa": -0.06}}, {"cell": 2, "solution_energy_eV": {"r²SCAN": 0.44, "PBEsol": 0.4, "RPBE": 0.37}, "barrier_eV": {"PBEsol": 0.46, "RPBE": 0.53}, "top_over_the_element_eV": {"r²SCAN": 1.01, "PBEsol": 0.87, "RPBE": 0.9}, "end_over_start_eV": {"PBEsol": 0.3, "RPBE": 0.3}, "log10_of_the_hop's_rate_per_s": {"100 °C": {"r²SCAN": 5.2, "PBEsol": 6.6, "RPBE": 5.8, "spread": 1.4}, "400 °C": {"r²SCAN": 8.9, "PBEsol": 9.7, "RPBE": 9.2, "spread": 0.8}}, "in_r²SCAN": {"start's_distance_from_the_void_Å": 1.2, "at_the_start": {"neighbours": {"Ru": {"count": 4, "shortest_Å": 2.58, "mean_Å": 2.79}, "Zr": {"count": 6, "shortest_Å": 2.57, "mean_Å": 2.9}}, "charge_e": -0.73, "volume_Å³": 16.5, "moment_μB": 0.0, "atoms_near": "Zr 1.10 -2.31 -0.17; Ru 0.86 2.31 0.77; Zr -1.64 1.05 1.75; Ru -2.40 -1.05 -0.44; Zr 0.34 2.00 -1.86; Ru 1.54 0.56 2.30; Zr -0.33 -0.80 -2.89; Zr 2.91 0.73 -0.32; Ru 0.04 -1.56 2.69; Zr -2.83 1.37 -1.35; Ru 2.09 0.04 -2.83; Zr -1.74 -2.85 1.16"}, "host_atoms_displaced_over_1_Å_at_the_start": {"Zr": 1}, "rise_in_the_cell's_pressure_on_insertion_GPa": 1.14, "estimated_change_at_a_relaxed_volume_eV": {"solution_energy": -0.04, "barrier": 0.0}, "at_the_top": {"neighbours": {"Ru": {"count": 3, "shortest_Å": 2.51, "mean_Å": 2.61}, "Zr": {"count": 5, "shortest_Å": 2.51, "mean_Å": 2.74}}, "charge_e": -0.74, "volume_Å³": 15.7, "moment_μB": 0.0, "atoms_near": "Zr -2.03 0.48 -1.39; Ru -1.44 -2.04 -0.24; Zr 0.15 -0.49 2.47; Zr 1.70 1.07 -1.58; Ru 1.94 1.12 1.24; Ru 0.20 2.73 0.41; Zr 1.69 -2.28 0.06; Zr 0.63 -1.66 -2.74; Ru -3.16 -0.01 1.21; Ru -0.92 2.85 -1.86"}, "moving_most_across_the_top": "the guest", "at_the_end": {"neighbours": {"Ru": {"count": 5, "shortest_Å": 2.58, "mean_Å": 2.71}, "Zr": {"count": 5, "shortest_Å": 2.49, "mean_Å": 2.81}}, "charge_e": -0.64, "volume_Å³": 15.3, "moment_μB": 0.0}, "jump_Å": 2.61, "neighbours_left_behind": 5, "other_atoms_that_moved_over_1_Å": ["Zr 1.4", "Zr 1.0"], "band": [[0.0, 0.0], [0.1, 0.1], [0.3, 0.12], [0.7, 0.35], [1.1, 0.48], [1.6, 0.56], [2.2, 0.29], [2.6, 0.19], [2.6, 0.35]], "band's_warnings": ["neb_end_point"], "other_bands'_tops_eV": ["0.56", "0.79 (unfinished)", "0.79 (unfinished)", "0.86 (unfinished)", "0.86 (unfinished)"], "moved_with_spin": false, "rise_in_the_cell's_pressure_from_start_to_top_GPa": -0.01}}, {"cell": 3, "barrier_eV": {"PBEsol": 0.69}, "top_over_the_element_eV": {"PBEsol": 0.41, "RPBE": 0.51}, "end_over_start_eV": {"PBEsol": 0.06, "RPBE": 0.07}, "log10_of_the_hop's_rate_per_s": {"100 °C": {"r²SCAN": 4.7, "PBEsol": 3.6, "RPBE": 4.7, "spread": 1.1}, "400 °C": {"r²SCAN": 8.6, "PBEsol": 8.0, "RPBE": 8.6, "spread": 0.6}}, "in_r²SCAN": {"start's_distance_from_the_void_Å": 0.4, "at_the_start": {"neighbours": {"Ru": {"count": 4, "shortest_Å": 2.45, "mean_Å": 2.56}, "Zr": {"count": 6, "shortest_Å": 2.63, "mean_Å": 2.81}}, "charge_e": -0.64, "volume_Å³": 13.9, "moment_μB": 0.0, "atoms_near": "Ru -1.96 0.29 -1.43; Ru 2.15 -1.38 0.16; Ru 1.04 1.33 1.97; Zr 2.15 1.41 -0.55; Ru -1.20 -2.33 0.23; Zr 0.37 -1.35 2.23; Zr -0.83 2.55 0.16; Zr 0.02 -1.74 -2.06; Zr -2.63 -0.32 0.99; Ru 2.27 -0.49 -2.44; Zr 0.07 1.55 -3.00"}, "host_atoms_displaced_over_1_Å_at_the_start": {"Ru": 3}, "rise_in_the_cell's_pressure_on_insertion_GPa": 0.64, "estimated_change_at_a_relaxed_volume_eV": {"solution_energy": -0.02, "barrier": -0.01}, "at_the_top": {"neighbours": {"Ru": {"count": 3, "shortest_Å": 2.46, "mean_Å": 2.61}, "Zr": {"count": 5, "shortest_Å": 2.51, "mean_Å": 2.71}}, "charge_e": -0.75, "volume_Å³": 16.4, "moment_μB": 0.0, "atoms_near": "Ru -1.41 -0.07 -2.02; Zr 1.35 -1.64 1.33; Ru 1.68 1.21 1.42; Zr -0.17 2.48 -0.60; Zr -2.45 -0.80 0.41; Ru -0.79 -2.75 0.04; Zr 0.60 -1.80 -2.20; Zr 2.64 0.91 -1.05; Zr -0.26 1.02 3.38"}, "moving_most_across_the_top": "the guest", "at_the_end": {"neighbours": {"Ru": {"count": 3, "shortest_Å": 2.81, "mean_Å": 2.85}, "Zr": {"count": 7, "shortest_Å": 2.57, "mean_Å": 2.81}}, "charge_e": -1.07, "volume_Å³": 17.8, "moment_μB": 0.0}, "jump_Å": 2.7, "neighbours_left_behind": 5, "other_atoms_that_moved_over_1_Å": ["Ru 1.7", "Zr 1.3", "Zr 1.1"], "band": [[0.0, 0.0], [0.1, 0.06], [0.2, 0.29], [0.1, 0.34], [0.4, 0.53], [1.0, 0.68], [1.6], [2.2, 0.4], [2.5, 0.3], [2.6, 0.22], [2.7, 0.16]], "other_bands'_tops_eV": ["0.99", "1.31", "1.72", "0.99 (unfinished)", "1.05 (unfinished)", "1.24 (unfinished)"], "moved_with_spin": false, "rise_in_the_cell's_pressure_from_start_to_top_GPa": 0.11}}, {"cell": 3, "solution_energy_eV": {"r²SCAN": 0.32, "PBEsol": 0.23, "RPBE": 0.3}, "barrier_eV": {"r²SCAN": 0.37, "PBEsol": 0.27, "RPBE": 0.32}, "top_over_the_element_eV": {"r²SCAN": 0.69, "PBEsol": 0.49, "RPBE": 0.62}, "end_over_start_eV": {"r²SCAN": 0.24, "PBEsol": 0.13, "RPBE": 0.2}, "log10_of_the_hop's_rate_per_s": {"100 °C": {"r²SCAN": 7.9, "PBEsol": 9.3, "RPBE": 8.5, "spread": 1.4}, "400 °C": {"r²SCAN": 10.4, "PBEsol": 11.1, "RPBE": 10.7, "spread": 0.7}}, "in_r²SCAN": {"start's_distance_from_the_void_Å": 0.9, "at_the_start": {"neighbours": {"Ru": {"count": 3, "shortest_Å": 2.45, "mean_Å": 2.65}, "Zr": {"count": 6, "shortest_Å": 2.56, "mean_Å": 2.82}}, "charge_e": -0.78, "volume_Å³": 16.5, "moment_μB": 0.0, "atoms_near": "Ru -0.44 -2.41 -0.09; Ru -2.07 -0.58 -1.32; Zr 0.01 1.47 2.10; Zr -0.89 2.11 -1.40; Zr 2.36 0.92 -0.96; Zr 1.64 -1.63 1.49; Ru -2.48 1.51 0.68; Zr -2.16 -1.23 1.81; Zr 0.09 -0.61 -3.06; Ru 2.52 1.20 1.66; Ru 1.40 3.24 -0.45"}, "host_atoms_displaced_over_1_Å_at_the_start": {}, "rise_in_the_cell's_pressure_on_insertion_GPa": 0.88, "estimated_change_at_a_relaxed_volume_eV": {"solution_energy": -0.03, "barrier": 0.01}, "at_the_top": {"neighbours": {"Ru": {"count": 5, "shortest_Å": 2.6, "mean_Å": 2.83}, "Zr": {"count": 4, "shortest_Å": 2.56, "mean_Å": 2.65}}, "volume_Å³": 15.5, "moment_μB": 0.0, "atoms_near": "Zr 0.51 2.51 0.03; Ru -1.40 1.09 1.90; Zr -2.20 -1.26 0.62; Zr 1.85 -1.87 0.21; Ru -0.31 -2.28 -1.31; Zr 1.52 0.25 -2.33; Ru 2.69 0.94 -0.30; Ru -2.29 1.88 -0.52; Ru -1.81 -0.46 -2.39; Ru -0.16 -3.27 1.24; Zr -0.24 -1.51 3.17"}, "moving_most_across_the_top": "the guest", "at_the_end": {"neighbours": {"Ru": {"count": 4, "shortest_Å": 2.59, "mean_Å": 2.81}, "Zr": {"count": 6, "shortest_Å": 2.58, "mean_Å": 2.79}}, "charge_e": -0.67, "volume_Å³": 16.0, "moment_μB": 0.0}, "jump_Å": 2.11, "neighbours_left_behind": 4, "other_atoms_that_moved_over_1_Å": ["Zr 1.4", "Zr 1.2"], "band": [[0.0, 0.0], [0.1, -0.02], [0.2, 0.0], [0.1, 0.14], [0.7, 0.36], [1.3], [2.1, 0.39]], "band's_warnings": ["neb_end_point"], "other_bands'_tops_eV": ["0.78 (unfinished)", "0.80 (unfinished)", "1.47 (unfinished)", "1.69 (unfinished)"], "moved_with_spin": false, "rise_in_the_cell's_pressure_from_start_to_top_GPa": -0.27}}], "run_times": ["a search for paths on the learned potential PET-MAD-S 1.6 (101 atoms): 1,572 s on 16 vCPUs (AMD EPYC).", "r²SCAN relaxations and elastic bands in our DFT code, for a guest in a void, 14 runs (101 atoms): 46 to 110 s each on one H200.", "searches for saddles and their ends with a learned potential, and not DFT, 7 runs (101 atoms): 53 to 158 s each on one shared H100.", "searches for lower electronic states, and single points in r²SCAN, PBEsol and RPBE, in our DFT code, 8 runs (100 to 101 atoms): 42 to 119 s each on one H200.", "a search for paths on the learned potential PET-MAD-S 1.6 (101 atoms): 874 s on 4 vCPUs (Intel Xeon).", "r²SCAN relaxation of an element's crystal in our DFT code (1 atoms): 9 s on 8 vCPUs (AMD EPYC).", "PBEsol relaxation of an element's crystal in our DFT code (1 atoms): 7 s on 8 vCPUs (AMD EPYC).", "RPBE relaxation of an element's crystal in our DFT code (1 atoms): 8 s on 8 vCPUs (AMD EPYC).", "searches for lower electronic states, and single points in r²SCAN, PBEsol and RPBE, in our DFT code (100 atoms): 48 s on one H100."]}